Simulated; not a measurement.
{"material": "amorphous SiO₂/largely crystalline HfO₂ with an oxide layer of 50% Ce and 50% Po", "family": "dipole layers between amorphous silica and largely crystalline hafnia", "design": {"dopant": "Ce", "codopant": "Po", "share": 50}, "added_cations_1e14_per_cm2": {"Ce": 3.63, "Po": 3.63}, "method": "Learned potentials made this structure. NEP89 quenched the two films, and PET-MAD relaxed them, and then, with every mass set to 25 u, melted the middle of the stack at 5000 K, held it at 3200 K for 4.5 ps, cooled it to 1400 K in 9 ps and then to 100 K, and relaxed it. r²SCAN at 500 eV (PAW, Γ point, dipole correction) then relaxed it for up to 12 steps, towards 0.12 eV/Å. Atoms tagged 0 stayed where the potentials put them, and those tagged 2 moved as one body. The undoped stacks' and crystalline oxides' values were calculated beforehand in the DFT code, with the same PAW files. A threshold shift is the vacuum step of a blank, which is the same stack with a layer of HfO₂, less this stack's.", "check_against_measurements": "This method missed its check: for six elements, differences between mean shifts were 0.32 V off, where 0.25 was allowed and predicting no change gives 0.44. That supports a large change's direction, and not its size. The other quantities are unchecked. No measured shift was compared for Ce. No measured shift was compared for Po.", "limits": "There is no silicon channel, gate metal or fixed charge, and the layer was put at the interface by hand. The potentials have no explicit long-range electrostatics. PET-MAD's energies favour large dipoles more than r²SCAN's do, so it probably exaggerates differences between layers. The slab's free faces can set its gap. The melt's height is fixed by an assumed volume for each oxide, which the added thickness mostly repeats.", "note": "This is one small glass. Its step scatters from glass to glass by 0.6 to 1.2 V, depending on the layer, so only the mean of many is a prediction. A state's shares are as the DFT code divides it among the atoms, and another division would give other shares.", "zero_of_the_shifts": "The blank only adds HfO₂ to HfO₂, which should shift nothing, yet its vacuum step lies 0.26 ± 0.05 V from that of the stack with no layer, for an unknown cause. So the zero of these shifts is unsure by about that much, and those from the blank were mostly more negative than the measured ones.", "threshold_shift_of_all_cells_V": {"mean": -0.741, "standard_error": 0.06, "cells": 122, "mean_from_the_stack_with_no_layer": -0.474}, "r2SCAN": {"vacuum_step_hafnia_less_silica_eV": -1.044, "slab_gap_eV": 1.763, "highest_filled_state_shares": {"O": 0.95, "Si": 0.0, "Hf": 0.04, "Po": 0.0, "Ce": 0.0}, "lowest_empty_state_shares": {"O": 0.04, "Si": 0.0, "Hf": 0.0, "Po": 0.0, "Ce": 0.95}, "threshold_shift_V": -0.814, "largest_force_left_eV_per_angstrom": 0.115, "dopants": {"Ce": {"effective_coordination_number": 5.62, "oxygen_bond_angstrom": 2.235, "share_of_its_oxygens_on_Si": 0.0, "share_of_its_oxygens_on_Hf": 0.86}, "Po": {"effective_coordination_number": 3.98, "oxygen_bond_angstrom": 2.097, "share_of_its_oxygens_on_Si": 0.29, "share_of_its_oxygens_on_Hf": 0.53}}, "Si_O_Si_bridges": 43, "oxygens_on_one_Si": 10, "O_O_bonds": 0}, "structure_from_the_learned_potentials": {"cell_angstrom": [10.5, 10.5, 30.0], "elements": "O O Si O Si O O O O O Si Si O O O O O O O Si O O Si O O O O O Si O O O O Si O Si O Si O O Si O O O Si O O O Si O Si Si Si Si Si O O O O O O O O O Si Si Si Si O Si O Si Hf O O O Hf Hf O O O O O O Hf Hf O O O O O O O O O O O O O O O Hf Hf O O Hf Hf O O Hf Hf O O O Hf O O Hf Hf Hf O Hf O O O O O Hf O O Hf Hf O Hf O O O O Hf Hf O O Hf Hf O Po O O O Ce O O O O O Po Ce O Ce Po O O O O O Po Ce O", "tags": "000100110111100000111011001101010000010101100100101111111100111110000000112212212121222121111221222222112111122221221122112121122211211112121112111111111111111111111111", "positions_angstrom": [[3.497, 2.172, 6.491], [4.709, 10.22, 8.818], [0.591, 2.062, 8.853], [7.461, 2.582, 9.598], [2.102, 1.363, 6.501], [1.678, 7.81, 5.393], [0.723, 2.336, 10.448], [4.516, 4.872, 13.18], [9.574, 1.588, 8.509], [8.588, 0.483, 10.714], [7.0, 4.065, 9.983], [9.454, 5.296, 11.716], [5.711, 4.131, 10.972], [1.025, 2.388, 5.836], [9.637, 4.157, 6.584], [4.038, 8.484, 6.045], [7.383, 0.137, 8.46], [5.687, 0.768, 6.651], [5.276, 8.286, 10.515], [5.126, 5.397, 11.782], [10.195, 6.199, 10.562], [10.448, 8.305, 9.126], [4.382, 1.0, 9.793], [8.148, 4.771, 10.887], [1.365, 6.654, 7.774], [8.922, 6.267, 8.205], [7.94, 7.629, 10.162], [2.436, 8.008, 10.047], [2.509, 8.99, 6.151], [8.092, 0.826, 13.256], [2.26, 10.498, 5.626], [2.894, 0.926, 10.387], [4.19, 7.248, 8.422], [8.236, 1.189, 9.328], [9.948, 6.637, 5.858], [6.011, 10.142, 7.792], [7.526, 5.428, 6.164], [3.99, 7.444, 9.994], [5.747, 3.474, 6.566], [3.407, 10.165, 12.689], [4.978, 2.168, 7.106], [9.273, 6.311, 12.976], [10.24, 3.958, 12.208], [4.911, 2.234, 8.749], [9.001, 5.64, 6.713], [1.544, 1.755, 17.076], [5.216, 6.1, 6.526], [1.629, 1.094, 8.05], [0.954, 2.916, 11.962], [0.963, 3.523, 8.213], [4.98, 0.198, 15.357], [9.352, 7.117, 9.51], [4.628, 0.766, 12.634], [3.499, 3.628, 13.555], [6.704, 7.884, 11.196], [3.969, 6.09, 10.873], [6.28, 6.547, 12.072], [2.268, 3.734, 12.475], [6.573, 4.87, 8.619], [2.074, 9.091, 7.704], [5.509, 0.058, 13.812], [5.321, 0.935, 11.167], [1.058, 1.495, 12.821], [4.248, 2.228, 13.216], [8.361, 10.229, 12.127], [6.244, 4.941, 7.012], [4.938, 7.596, 7.054], [1.471, 7.997, 8.699], [6.199, 8.6, 7.326], [1.042, 6.544, 6.175], [1.518, 5.007, 5.891], [0.704, 3.779, 6.611], [1.296, 6.35, 19.219], [4.048, 2.583, 17.559], [6.349, 6.562, 22.792], [9.849, 4.039, 22.602], [4.456, 1.22, 19.237], [8.098, 5.447, 23.084], [8.094, 9.326, 24.537], [0.87, 9.724, 17.051], [6.348, 4.038, 22.6], [8.253, 0.055, 17.03], [2.848, 6.562, 22.793], [2.384, 2.233, 19.627], [4.598, 5.448, 23.084], [1.097, 0.2, 23.069], [8.101, 6.887, 24.604], [0.744, 4.811, 17.913], [9.847, 1.319, 22.784], [5.999, 1.358, 15.909], [6.366, 2.437, 18.556], [8.632, 4.359, 18.323], [4.473, 10.476, 20.989], [4.596, 9.327, 24.541], [4.598, 6.886, 24.607], [4.73, 7.971, 20.331], [6.345, 9.29, 22.588], [4.596, 4.073, 24.553], [9.848, 6.565, 22.782], [4.596, 1.631, 24.598], [9.848, 9.293, 22.586], [6.349, 8.037, 24.174], [1.407, 0.277, 15.522], [7.41, 7.274, 16.842], [2.848, 9.288, 22.587], [8.306, 1.038, 15.227], [1.111, 0.689, 18.835], [5.972, 4.916, 18.579], [1.118, 7.811, 20.746], [1.097, 5.447, 23.082], [9.848, 8.035, 24.169], [1.099, 4.074, 24.554], [1.097, 1.631, 24.6], [4.764, 2.681, 20.602], [2.848, 8.036, 24.174], [2.847, 1.314, 22.782], [7.88, 7.951, 20.226], [2.191, 3.597, 16.927], [9.848, 2.781, 24.182], [6.348, 2.78, 24.18], [10.2, 1.168, 15.174], [9.961, 8.029, 13.891], [8.097, 4.073, 24.556], [4.785, 6.556, 16.36], [2.846, 4.038, 22.598], [8.009, 2.967, 15.932], [5.42, 9.324, 16.144], [4.596, 0.198, 23.068], [1.093, 6.886, 24.604], [6.347, 1.314, 22.786], [9.732, 8.665, 20.544], [3.041, 3.894, 20.494], [8.097, 1.631, 24.602], [2.842, 9.031, 20.454], [3.013, 10.306, 18.847], [6.096, 10.413, 19.017], [3.053, 4.934, 18.681], [1.096, 9.326, 24.54], [6.338, 3.993, 20.384], [8.098, 0.201, 23.068], [1.211, 10.405, 20.83], [7.975, 5.205, 20.949], [6.354, 9.145, 20.554], [2.848, 2.78, 24.178], [1.369, 5.124, 20.856], [6.141, 7.607, 15.345], [9.848, 9.924, 19.029], [9.695, 9.305, 12.266], [0.609, 3.898, 15.595], [9.556, 4.735, 16.43], [8.637, 9.075, 14.885], [3.424, 0.452, 15.487], [4.649, 5.225, 20.899], [10.052, 7.258, 18.793], [1.157, 9.31, 13.925], [5.865, 3.305, 16.78], [4.678, 6.548, 18.629], [8.093, 10.395, 20.966], [8.128, 1.013, 18.995], [1.571, 10.235, 11.869], [7.137, 9.122, 12.117], [3.217, 3.75, 15.14], [7.969, 2.678, 20.584], [10.189, 7.057, 15.689], [10.088, 2.039, 19.104], [9.531, 3.954, 20.133], [9.354, 8.549, 17.099], [2.747, 7.615, 18.778]]}, "structure_after_r2SCAN": {"cell_angstrom": [10.5, 10.5, 30.0], "elements": "O O Si O Si O O O O O Si Si O O O O O O O Si O O Si O O O O O Si O O O O Si O Si O Si O O Si O O O Si O O O Si O Si Si Si Si Si O O O O O O O O O Si Si Si Si O Si O Si Hf O O O Hf Hf O O O O O O Hf Hf O O O O O O O O O O O O O O O Hf Hf O O Hf Hf O O Hf Hf O O O Hf O O Hf Hf Hf O Hf O O O O O Hf O O Hf Hf O Hf O O O O Hf Hf O O Hf Hf O Po O O O Ce O O O O O Po Ce O Ce Po O O O O O Po Ce O", "tags": "000100110111100000111011001101010000010101100100101111111100111110000000112212212121222121111221222222112111122221221122112121122211211112121112111111111111111111111111", "positions_angstrom": [[3.497, 2.172, 6.491], [4.709, 10.22, 8.818], [0.591, 2.062, 8.853], [7.444, 2.559, 9.587], [2.102, 1.363, 6.501], [1.678, 7.81, 5.393], [0.762, 2.29, 10.441], [4.581, 4.856, 13.159], [9.574, 1.588, 8.509], [8.646, 0.438, 10.67], [7.003, 4.044, 9.963], [9.485, 5.225, 11.671], [5.718, 4.112, 10.946], [1.025, 2.388, 5.836], [9.637, 4.157, 6.584], [4.038, 8.484, 6.045], [7.383, 0.137, 8.46], [5.687, 0.768, 6.651], [5.283, 8.287, 10.514], [5.146, 5.383, 11.75], [10.21, 6.175, 10.542], [10.448, 8.305, 9.126], [4.424, 1.012, 9.782], [8.184, 4.708, 10.851], [1.365, 6.654, 7.774], [8.922, 6.267, 8.205], [7.937, 7.603, 10.112], [2.441, 8.012, 10.049], [2.509, 8.99, 6.151], [8.28, 0.726, 13.199], [2.26, 10.498, 5.626], [2.949, 0.971, 10.384], [4.19, 7.248, 8.422], [8.236, 1.189, 9.328], [9.948, 6.637, 5.858], [6.011, 10.142, 7.792], [7.526, 5.428, 6.164], [3.997, 7.445, 9.992], [5.747, 3.474, 6.566], [3.5, 10.156, 12.606], [4.978, 2.168, 7.106], [9.276, 6.207, 12.944], [10.318, 3.92, 12.162], [4.911, 2.234, 8.749], [9.001, 5.64, 6.713], [1.796, 1.535, 16.889], [5.216, 6.1, 6.526], [1.629, 1.094, 8.05], [1.043, 2.882, 11.944], [0.963, 3.523, 8.213], [5.303, -0.027, 15.246], [9.363, 7.11, 9.502], [4.738, 0.734, 12.579], [3.599, 3.585, 13.517], [6.722, 7.867, 11.158], [3.979, 6.086, 10.863], [6.311, 6.52, 12.02], [2.352, 3.707, 12.45], [6.573, 4.87, 8.619], [2.074, 9.091, 7.704], [5.685, 0.0, 13.661], [5.409, 0.924, 11.106], [1.178, 1.464, 12.777], [4.347, 2.191, 13.165], [8.481, 10.131, 12.061], [6.244, 4.941, 7.012], [4.938, 7.596, 7.054], [1.471, 7.997, 8.699], [6.199, 8.6, 7.326], [1.042, 6.544, 6.175], [1.518, 5.007, 5.891], [0.704, 3.779, 6.611], [1.546, 6.17, 19.074], [4.289, 2.434, 17.413], [6.634, 6.325, 22.592], [10.134, 3.802, 22.402], [4.75, 1.025, 19.046], [8.384, 5.21, 22.884], [8.38, 9.089, 24.337], [1.154, 9.486, 16.87], [6.634, 3.801, 22.4], [8.569, -0.086, 16.872], [3.134, 6.324, 22.593], [2.618, 2.095, 19.402], [4.883, 5.211, 22.884], [1.382, -0.038, 22.869], [8.387, 6.65, 24.404], [0.873, 4.549, 17.922], [10.133, 1.082, 22.584], [6.275, 1.154, 15.839], [6.617, 2.23, 18.399], [8.768, 4.035, 18.236], [4.754, 10.262, 20.783], [4.881, 9.09, 24.341], [4.884, 6.649, 24.407], [5.014, 7.77, 20.085], [6.631, 9.053, 22.388], [4.882, 3.836, 24.353], [10.134, 6.328, 22.582], [4.882, 1.394, 24.398], [10.134, 9.056, 22.386], [6.634, 7.8, 23.974], [1.706, 0.063, 15.388], [7.872, 6.82, 16.53], [3.134, 9.051, 22.387], [8.566, 0.99, 15.141], [1.389, 0.492, 18.674], [6.171, 4.68, 18.336], [1.371, 7.619, 20.561], [1.382, 5.21, 22.882], [10.134, 7.798, 23.969], [1.384, 3.836, 24.354], [1.383, 1.394, 24.4], [5.031, 2.485, 20.408], [3.134, 7.799, 23.974], [3.133, 1.077, 22.582], [8.118, 7.761, 19.888], [2.353, 3.406, 16.874], [10.134, 2.544, 23.982], [6.633, 2.543, 23.98], [10.46, 0.909, 15.051], [10.15, 7.89, 13.734], [8.382, 3.836, 24.356], [5.179, 6.35, 16.157], [3.132, 3.8, 22.398], [8.272, 2.899, 15.763], [5.88, 9.074, 15.904], [4.882, -0.039, 22.868], [1.379, 6.649, 24.404], [6.633, 1.077, 22.586], [9.958, 8.453, 20.347], [3.332, 3.704, 20.314], [8.383, 1.394, 24.402], [3.126, 8.836, 20.257], [3.295, 10.127, 18.66], [6.376, 10.216, 18.822], [3.262, 4.783, 18.487], [1.382, 9.089, 24.34], [6.65, 3.789, 20.167], [8.383, -0.036, 22.868], [1.524, 10.218, 20.639], [8.253, 5.006, 20.756], [6.624, 8.941, 20.356], [3.133, 2.543, 23.978], [1.62, 4.905, 20.681], [6.564, 7.34, 15.126], [10.14, 9.723, 18.856], [9.812, 9.2, 12.127], [0.775, 3.784, 15.56], [9.716, 4.677, 16.387], [8.775, 8.811, 14.728], [3.739, 0.132, 15.455], [4.939, 5.024, 20.682], [10.3, 7.034, 18.592], [1.334, 9.198, 13.734], [6.075, 3.14, 16.654], [4.9, 6.359, 18.39], [8.389, 10.133, 20.773], [8.408, 0.836, 18.844], [1.675, 10.244, 11.803], [7.226, 9.062, 12.087], [3.369, 3.66, 15.106], [8.243, 2.439, 20.465], [10.574, 6.987, 15.503], [10.382, 1.84, 18.967], [9.81, 3.716, 19.966], [9.642, 8.384, 16.925], [2.992, 7.444, 18.586]]}, "run_times": ["melt and quench of 2 cells with the learned potential PET-MAD, 64 runs (168 atoms): 2,161 to 6,933 s each on 4 vCPUs (AMD EPYC, Intel Xeon).", "r²SCAN relaxation, 127 runs (168 atoms): 713 to 6,654 s each on 16 vCPUs (AMD EPYC, Intel Xeon).", "HSE06 single point, 4 runs (168 atoms): 959 to 1,657 s each on 16 vCPUs (AMD EPYC, Intel Xeon).", "r²SCAN relaxation, with no result as it passed its time limit: 21,604 s on 16 vCPUs (Intel Xeon)."]}